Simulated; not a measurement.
{"series": "A molecule breaks one of a surface atom's bonds (the proton's relay: none; the surface: α-quartz SiO₂(0001) with 9.7 geminal silanols per nm²; the site: 1; the bond: to *O (a back bond); the atom's end groups: F(OH); the atom's bonds to the solid: 2)", "what_changes": "the etchant", "about": "These values are gathered from the members' own records, and the series may have further members that aren't given here. A pair of members is compared in the methods that have both. The methods disagree on it if two put it in opposite orders, each by more than any stated margin, and it's otherwise too close to tell if one is within that margin. Signs are counted likewise. A percentage is null where the mean size is within the margin. Agreement between methods doesn't show that they're right.", "quantities": [{"quantity": "the barrier from the lowest earlier minimum on the surface to the saddle, in eV", "methods_and_checks": ["Plane-wave PAW DFT on slabs in the DFT code, with no zero-point terms. A learned potential proposed the structures, r²SCAN+rVV10 converged them, and any other method is a single point on those. Where 17 saddles from the same search were set against experiments, mostly for small molecules on silicon and metals, r²SCAN+rVV10's energy from the gas was off by 0.38 eV on average (70% of their mean size), and too low in 16. Against seven measured activation energies of eliminations from silanes, halodisilanes and germanes in the gas, r²SCAN+rVV10 with zero-point terms was off by 0.18 eV on average (8%), and missed our mark on the changes between like reactions (0.28 eV off, or about 100% of their mean size). On those molecules ωB97M-V (7%) and CCSD(T) (5%) met our marks. The highest step of one atom's removal didn't predict the measured activation energies of eight whole etches of Si and SiO₂, and missed our mark. Three of those, all by halogens or their atoms, had a stage for which no path to a stable product was found, and the other five were off by 0.8 eV on average (about 80%). RPBE has no dispersion term, so can put a state that dispersion binds, as it does a large adsorbed molecule, far too high. The methods' agreement is therefore also counted without it. A value “on a cluster” is a hybrid's on the slab, corrected to the named method on a cluster that is cut from it, and so isn't independent of that hybrid's."], "members": [{"member": "HCl", "note": "Only a part of the step has a saddle."}, {"member": "HF", "r²SCAN+rVV10": 1.63, "CCSD(T) on a cluster": 1.78, "HSE06-D3(BJ)": 1.75, "rev-vdW-DF2": 1.63, "RPBE": 1.73, "ωB97M-V": 1.68}, {"member": "H₂O", "note": "Its own record lists a doubt.", "r²SCAN+rVV10": 1.55, "CCSD(T) on a cluster": 1.74, "HSE06-D3(BJ)": 1.64, "rev-vdW-DF2": 1.53, "RPBE": 1.84, "ωB97M-V": 1.62}], "agreement": {"margin": 0.03, "all methods but CCSD(T) on a cluster and RPBE": {"on_each_member's_sign": {"agree": 2, "disagree": 0}, "on_each_pair's_order": {"agree": 1, "disagree": 0}}, "all methods": {"on_each_member's_sign": {"agree": 2, "disagree": 0}, "on_each_pair's_order": {"agree": 0, "disagree": 1}}, "HSE06-D3(BJ) against r²SCAN+rVV10": {"on_each_member's_sign": {"agree": 2, "disagree": 0}, "on_each_pair's_order": {"agree": 1, "disagree": 0}, "mean_difference": 0.105, "mean_absolute_difference_as_percent_of_the_mean_size": 6.6, "mean_absolute_difference_in_changes_between_members_as_percent_of_their_mean_size": 37.5}, "rev-vdW-DF2 against r²SCAN+rVV10": {"on_each_member's_sign": {"agree": 2, "disagree": 0}, "on_each_pair's_order": {"agree": 1, "disagree": 0}, "mean_difference": -0.01, "mean_absolute_difference_as_percent_of_the_mean_size": 0.6, "mean_absolute_difference_in_changes_between_members_as_percent_of_their_mean_size": 25.0}, "ωB97M-V against r²SCAN+rVV10": {"on_each_member's_sign": {"agree": 2, "disagree": 0}, "on_each_pair's_order": {"agree": 1, "disagree": 0}, "mean_difference": 0.06, "mean_absolute_difference_as_percent_of_the_mean_size": 3.8, "mean_absolute_difference_in_changes_between_members_as_percent_of_their_mean_size": 25.0}, "CCSD(T) on a cluster against r²SCAN+rVV10": {"on_each_member's_sign": {"agree": 2, "disagree": 0}, "on_each_pair's_order": {"agree": 1, "disagree": 0}, "mean_difference": 0.17, "mean_absolute_difference_as_percent_of_the_mean_size": 10.7, "mean_absolute_difference_in_changes_between_members_as_percent_of_their_mean_size": 50.0}, "RPBE against r²SCAN+rVV10": {"on_each_member's_sign": {"agree": 2, "disagree": 0}, "on_each_pair's_order": {"agree": 0, "disagree": 1}, "mean_difference": 0.195, "mean_absolute_difference_as_percent_of_the_mean_size": 12.3, "mean_absolute_difference_in_changes_between_members_as_percent_of_their_mean_size": 237.5}}}, {"quantity": "the largest rise on the whole way from the reactants to the products, any desorption included, in eV", "methods_and_checks": ["Plane-wave PAW DFT on slabs in the DFT code, with no zero-point terms. A learned potential proposed the structures, r²SCAN+rVV10 converged them, and any other method is a single point on those. Where 17 saddles from the same search were set against experiments, mostly for small molecules on silicon and metals, r²SCAN+rVV10's energy from the gas was off by 0.38 eV on average (70% of their mean size), and too low in 16. Against seven measured activation energies of eliminations from silanes, halodisilanes and germanes in the gas, r²SCAN+rVV10 with zero-point terms was off by 0.18 eV on average (8%), and missed our mark on the changes between like reactions (0.28 eV off, or about 100% of their mean size). On those molecules ωB97M-V (7%) and CCSD(T) (5%) met our marks. The highest step of one atom's removal didn't predict the measured activation energies of eight whole etches of Si and SiO₂, and missed our mark. Three of those, all by halogens or their atoms, had a stage for which no path to a stable product was found, and the other five were off by 0.8 eV on average (about 80%). RPBE has no dispersion term, so can put a state that dispersion binds, as it does a large adsorbed molecule, far too high. The methods' agreement is therefore also counted without it. A value “on a cluster” is a hybrid's on the slab, corrected to the named method on a cluster that is cut from it, and so isn't independent of that hybrid's."], "members": [{"member": "HCl", "note": "Only a part of the step has a saddle."}, {"member": "HF", "r²SCAN+rVV10": 1.63, "CCSD(T) on a cluster": 1.78, "HSE06-D3(BJ)": 1.75, "rev-vdW-DF2": 1.63, "RPBE": 1.73, "ωB97M-V": 1.68}, {"member": "H₂O", "note": "Its own record lists a doubt.", "r²SCAN+rVV10": 1.55, "CCSD(T) on a cluster": 1.74, "HSE06-D3(BJ)": 1.64, "rev-vdW-DF2": 1.53, "RPBE": 1.84, "ωB97M-V": 1.62}], "agreement": {"margin": 0.03, "all methods but CCSD(T) on a cluster and RPBE": {"on_each_member's_sign": {"agree": 2, "disagree": 0}, "on_each_pair's_order": {"agree": 1, "disagree": 0}}, "all methods": {"on_each_member's_sign": {"agree": 2, "disagree": 0}, "on_each_pair's_order": {"agree": 0, "disagree": 1}}, "HSE06-D3(BJ) against r²SCAN+rVV10": {"on_each_member's_sign": {"agree": 2, "disagree": 0}, "on_each_pair's_order": {"agree": 1, "disagree": 0}, "mean_difference": 0.105, "mean_absolute_difference_as_percent_of_the_mean_size": 6.6, "mean_absolute_difference_in_changes_between_members_as_percent_of_their_mean_size": 37.5}, "rev-vdW-DF2 against r²SCAN+rVV10": {"on_each_member's_sign": {"agree": 2, "disagree": 0}, "on_each_pair's_order": {"agree": 1, "disagree": 0}, "mean_difference": -0.01, "mean_absolute_difference_as_percent_of_the_mean_size": 0.6, "mean_absolute_difference_in_changes_between_members_as_percent_of_their_mean_size": 25.0}, "ωB97M-V against r²SCAN+rVV10": {"on_each_member's_sign": {"agree": 2, "disagree": 0}, "on_each_pair's_order": {"agree": 1, "disagree": 0}, "mean_difference": 0.06, "mean_absolute_difference_as_percent_of_the_mean_size": 3.8, "mean_absolute_difference_in_changes_between_members_as_percent_of_their_mean_size": 25.0}, "CCSD(T) on a cluster against r²SCAN+rVV10": {"on_each_member's_sign": {"agree": 2, "disagree": 0}, "on_each_pair's_order": {"agree": 1, "disagree": 0}, "mean_difference": 0.17, "mean_absolute_difference_as_percent_of_the_mean_size": 10.7, "mean_absolute_difference_in_changes_between_members_as_percent_of_their_mean_size": 50.0}, "RPBE against r²SCAN+rVV10": {"on_each_member's_sign": {"agree": 2, "disagree": 0}, "on_each_pair's_order": {"agree": 0, "disagree": 1}, "mean_difference": 0.195, "mean_absolute_difference_as_percent_of_the_mean_size": 12.3, "mean_absolute_difference_in_changes_between_members_as_percent_of_their_mean_size": 237.5}}}, {"quantity": "the saddle's energy from the gas, in eV", "methods_and_checks": ["Plane-wave PAW DFT on slabs in the DFT code, with no zero-point terms. A learned potential proposed the structures, r²SCAN+rVV10 converged them, and any other method is a single point on those. Where 17 saddles from the same search were set against experiments, mostly for small molecules on silicon and metals, r²SCAN+rVV10's energy from the gas was off by 0.38 eV on average (70% of their mean size), and too low in 16. Against seven measured activation energies of eliminations from silanes, halodisilanes and germanes in the gas, r²SCAN+rVV10 with zero-point terms was off by 0.18 eV on average (8%), and missed our mark on the changes between like reactions (0.28 eV off, or about 100% of their mean size). On those molecules ωB97M-V (7%) and CCSD(T) (5%) met our marks. The highest step of one atom's removal didn't predict the measured activation energies of eight whole etches of Si and SiO₂, and missed our mark. Three of those, all by halogens or their atoms, had a stage for which no path to a stable product was found, and the other five were off by 0.8 eV on average (about 80%). RPBE has no dispersion term, so can put a state that dispersion binds, as it does a large adsorbed molecule, far too high. The methods' agreement is therefore also counted without it. A value “on a cluster” is a hybrid's on the slab, corrected to the named method on a cluster that is cut from it, and so isn't independent of that hybrid's."], "members": [{"member": "HCl", "note": "Only a part of the step has a saddle."}, {"member": "HF", "r²SCAN+rVV10": 1.06, "CCSD(T) on a cluster": 1.32, "HSE06-D3(BJ)": 1.23, "rev-vdW-DF2": 1.11, "RPBE": 1.49, "ωB97M-V": 1.21}, {"member": "H₂O", "note": "Its own record lists a doubt.", "r²SCAN+rVV10": 0.98, "CCSD(T) on a cluster": 1.22, "HSE06-D3(BJ)": 1.12, "rev-vdW-DF2": 1.03, "RPBE": 1.63, "ωB97M-V": 1.1}], "agreement": {"margin": 0.03, "all methods but CCSD(T) on a cluster and RPBE": {"on_each_member's_sign": {"agree": 2, "disagree": 0}, "on_each_pair's_order": {"agree": 1, "disagree": 0}}, "all methods": {"on_each_member's_sign": {"agree": 2, "disagree": 0}, "on_each_pair's_order": {"agree": 0, "disagree": 1}}, "HSE06-D3(BJ) against r²SCAN+rVV10": {"on_each_member's_sign": {"agree": 2, "disagree": 0}, "on_each_pair's_order": {"agree": 1, "disagree": 0}, "mean_difference": 0.155, "mean_absolute_difference_as_percent_of_the_mean_size": 15.2, "mean_absolute_difference_in_changes_between_members_as_percent_of_their_mean_size": 37.5}, "rev-vdW-DF2 against r²SCAN+rVV10": {"on_each_member's_sign": {"agree": 2, "disagree": 0}, "on_each_pair's_order": {"agree": 1, "disagree": 0}, "mean_difference": 0.05, "mean_absolute_difference_as_percent_of_the_mean_size": 4.9, "mean_absolute_difference_in_changes_between_members_as_percent_of_their_mean_size": 0.0}, "ωB97M-V against r²SCAN+rVV10": {"on_each_member's_sign": {"agree": 2, "disagree": 0}, "on_each_pair's_order": {"agree": 1, "disagree": 0}, "mean_difference": 0.135, "mean_absolute_difference_as_percent_of_the_mean_size": 13.2, "mean_absolute_difference_in_changes_between_members_as_percent_of_their_mean_size": 37.5}, "CCSD(T) on a cluster against r²SCAN+rVV10": {"on_each_member's_sign": {"agree": 2, "disagree": 0}, "on_each_pair's_order": {"agree": 1, "disagree": 0}, "mean_difference": 0.25, "mean_absolute_difference_as_percent_of_the_mean_size": 24.5, "mean_absolute_difference_in_changes_between_members_as_percent_of_their_mean_size": 25.0}, "RPBE against r²SCAN+rVV10": {"on_each_member's_sign": {"agree": 2, "disagree": 0}, "on_each_pair's_order": {"agree": 0, "disagree": 1}, "mean_difference": 0.54, "mean_absolute_difference_as_percent_of_the_mean_size": 52.9, "mean_absolute_difference_in_changes_between_members_as_percent_of_their_mean_size": 275.0}}}, {"quantity": "the adsorption energy, in eV", "methods_and_checks": ["Plane-wave PAW DFT on slabs in the DFT code, with no zero-point terms. A learned potential proposed the structures, r²SCAN+rVV10 converged them, and any other method is a single point on those. Where 17 saddles from the same search were set against experiments, mostly for small molecules on silicon and metals, r²SCAN+rVV10's energy from the gas was off by 0.38 eV on average (70% of their mean size), and too low in 16. Against seven measured activation energies of eliminations from silanes, halodisilanes and germanes in the gas, r²SCAN+rVV10 with zero-point terms was off by 0.18 eV on average (8%), and missed our mark on the changes between like reactions (0.28 eV off, or about 100% of their mean size). On those molecules ωB97M-V (7%) and CCSD(T) (5%) met our marks. The highest step of one atom's removal didn't predict the measured activation energies of eight whole etches of Si and SiO₂, and missed our mark. Three of those, all by halogens or their atoms, had a stage for which no path to a stable product was found, and the other five were off by 0.8 eV on average (about 80%). RPBE has no dispersion term, so can put a state that dispersion binds, as it does a large adsorbed molecule, far too high. The methods' agreement is therefore also counted without it. A value “on a cluster” is a hybrid's on the slab, corrected to the named method on a cluster that is cut from it, and so isn't independent of that hybrid's."], "members": [{"member": "HCl", "note": "Its own record lists a doubt.", "r²SCAN+rVV10": -0.31, "CCSD(T) on a cluster": -0.21, "HSE06-D3(BJ)": -0.31, "rev-vdW-DF2": -0.27, "RPBE": 0.03, "ωB97M-V": -0.22}, {"member": "HF", "CCSD(T) on a cluster": -0.46, "HSE06-D3(BJ)": -0.52, "rev-vdW-DF2": -0.52, "RPBE": -0.24, "ωB97M-V": -0.47}, {"member": "H₂O", "note": "Its own record lists a doubt.", "CCSD(T) on a cluster": -0.52, "HSE06-D3(BJ)": -0.52, "rev-vdW-DF2": -0.5, "RPBE": -0.21, "ωB97M-V": -0.51}]}, {"quantity": "the reaction energy, in eV", "methods_and_checks": ["Plane-wave PAW DFT on slabs in the DFT code, with no zero-point terms. A learned potential proposed the structures, r²SCAN+rVV10 converged them, and any other method is a single point on those. Where 17 saddles from the same search were set against experiments, mostly for small molecules on silicon and metals, r²SCAN+rVV10's energy from the gas was off by 0.38 eV on average (70% of their mean size), and too low in 16. Against seven measured activation energies of eliminations from silanes, halodisilanes and germanes in the gas, r²SCAN+rVV10 with zero-point terms was off by 0.18 eV on average (8%), and missed our mark on the changes between like reactions (0.28 eV off, or about 100% of their mean size). On those molecules ωB97M-V (7%) and CCSD(T) (5%) met our marks. The highest step of one atom's removal didn't predict the measured activation energies of eight whole etches of Si and SiO₂, and missed our mark. Three of those, all by halogens or their atoms, had a stage for which no path to a stable product was found, and the other five were off by 0.8 eV on average (about 80%). RPBE has no dispersion term, so can put a state that dispersion binds, as it does a large adsorbed molecule, far too high. The methods' agreement is therefore also counted without it. A value “on a cluster” is a hybrid's on the slab, corrected to the named method on a cluster that is cut from it, and so isn't independent of that hybrid's."], "members": [{"member": "HCl", "note": "Its own record lists a doubt. It's to the lowest product found, which is at another bond or site than the path. The path's own is +0.73 eV in r²SCAN+rVV10.", "r²SCAN+rVV10": 0.23, "CCSD(T) on a cluster": 0.37, "HSE06-D3(BJ)": 0.29, "rev-vdW-DF2": 0.31, "RPBE": 0.67, "ωB97M-V": 0.27}, {"member": "HF", "note": "It's to the lowest product found, which is at another bond or site than the path. The path's own is -0.13 eV in r²SCAN+rVV10.", "r²SCAN+rVV10": -0.4, "CCSD(T) on a cluster": -0.29, "HSE06-D3(BJ)": -0.22, "rev-vdW-DF2": -0.25, "RPBE": -0.04, "ωB97M-V": -0.33}, {"member": "H₂O", "note": "Its own record lists a doubt. It's to the lowest product found. The path's own is -0.12 eV in r²SCAN+rVV10.", "r²SCAN+rVV10": -0.21, "CCSD(T) on a cluster": -0.09, "HSE06-D3(BJ)": -0.08, "rev-vdW-DF2": -0.12, "RPBE": 0.25, "ωB97M-V": -0.14}], "agreement": {"margin": 0.03, "all methods but CCSD(T) on a cluster and RPBE": {"on_each_member's_sign": {"agree": 3, "disagree": 0}, "on_each_pair's_order": {"agree": 3, "disagree": 0}}, "all methods": {"on_each_member's_sign": {"agree": 2, "disagree": 1}, "on_each_pair's_order": {"agree": 3, "disagree": 0}}, "HSE06-D3(BJ) against r²SCAN+rVV10": {"on_each_member's_sign": {"agree": 3, "disagree": 0}, "on_each_pair's_order": {"agree": 3, "disagree": 0}, "mean_difference": 0.123, "mean_absolute_difference_as_percent_of_the_mean_size": 44.0, "mean_absolute_difference_in_changes_between_members_as_percent_of_their_mean_size": 19.0}, "rev-vdW-DF2 against r²SCAN+rVV10": {"on_each_member's_sign": {"agree": 3, "disagree": 0}, "on_each_pair's_order": {"agree": 3, "disagree": 0}, "mean_difference": 0.107, "mean_absolute_difference_as_percent_of_the_mean_size": 38.1, "mean_absolute_difference_in_changes_between_members_as_percent_of_their_mean_size": 11.1}, "ωB97M-V against r²SCAN+rVV10": {"on_each_member's_sign": {"agree": 3, "disagree": 0}, "on_each_pair's_order": {"agree": 3, "disagree": 0}, "mean_difference": 0.06, "mean_absolute_difference_as_percent_of_the_mean_size": 21.4, "mean_absolute_difference_in_changes_between_members_as_percent_of_their_mean_size": 4.8}, "CCSD(T) on a cluster against r²SCAN+rVV10": {"on_each_member's_sign": {"agree": 3, "disagree": 0}, "on_each_pair's_order": {"agree": 3, "disagree": 0}, "mean_difference": 0.123, "mean_absolute_difference_as_percent_of_the_mean_size": 44.0, "mean_absolute_difference_in_changes_between_members_as_percent_of_their_mean_size": 4.8}, "RPBE against r²SCAN+rVV10": {"on_each_member's_sign": {"agree": 2, "disagree": 1}, "on_each_pair's_order": {"agree": 3, "disagree": 0}, "mean_difference": 0.42, "mean_absolute_difference_as_percent_of_the_mean_size": 150.0, "mean_absolute_difference_in_changes_between_members_as_percent_of_their_mean_size": 15.9}}}]}